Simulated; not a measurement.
{"film": "fluorosilicate glass (SiOF) with 7% F", "guest": "Ag", "method": "Plane-wave PAW DFT in our DFT code, at Γ, in fixed periodic cells with one added atom of the guest. Many starts were proposed by a learned potential, and r²SCAN found every structure here, with a cutoff of 330 eV, coarse grids and a held total spin. Energies are single points at those structures, with a free spin and the program's search for lower electronic states, in r²SCAN, r²SCAN+rVV10 and PBEsol at 570 eV, and in HSE06 and DD-PBE0 at 510 eV. (The cutoffs are smooth, and the program's warnings quote their upper ends, 10% higher.) Another method may prefer another site, spin or path than r²SCAN's. DD-PBE0 is PBE0 with 1/ε∞ of exact exchange, here 0.48. A full shell with a wide gap was tested for a magnetic state only in r²SCAN. There is no spin–orbit coupling, and no thermal or zero-point term. A cell's highest filled and lowest empty Kohn–Sham levels are given where they lie at the guest, shifted for its images, which can put them outside the gap.", "cells": "The film is modelled by 5 periodic cells, with no surface, which were chosen from 12 for a low energy and a wide gap. Each was built from chosen groups, with no dangling bond, by Wooten, Winer and Weaire's bond switching on our own rough springs, at a chosen 2.1 g/cm³, so its chemistry is assumed, and a deposited film has more defects. The learned potential PET-MAD-S 1.6 then relaxed each, with or without a brief anneal, and kept whichever of 50 or more local disturbances lowered it, and r²SCAN+rVV10 relaxed it to zero stress. This record uses 3 of them.", "check_against_measurements": "We found no measured energy of solution or charge level to check these against. Ten ions' bonds in silica, two silicate glasses and As₂Se₃ were a mean of 3.7% from those in X-ray absorption, and mostly too long, which missed our mark of 3%. The measured ions have compensating charges nearby, which these lack, and six are in a glass of another composition.", "known_errors": "Cells scatter by a median 0.14 eV, and in 10 trials another seed's first search moved the stablest energy by a mean of 0.15 eV (each about 6% of a typical one), and at worst by 0.65 eV. In cells four times as large, 9 energies at charge +1 moved by a mean of 0.02 eV (about 1%), 16 at +2 by 0.10 eV (2%), and 10 at higher charges by 0.25 eV (5%), and at worst by 0.53 eV. About a tenth of charged sites have a potential that is centred away from the guest, and can be further off. VASP's r²SCAN, at the same structures, differed from 21 energies of solution by a mean of 0.04 eV (1.5%). A search twice as hard found a site over 0.1 eV lower for 16 of 81 charges, and ended that much higher for 3. Real films have rarer and deeper sites, and other defects, than a few small cells do, and their density may differ.", "film_alone": {"atoms_in_a_cell": {"Si": 36, "F": 8, "O": 68}, "density_g_per_cm3": 2.2, "r²SCAN_permittivity_at_Γ_as_a_median_of_three_cells": {"static": 3.58, "optical": 2.07}, "gap_at_Γ_eV": {"r²SCAN": 6.57, "r²SCAN+rVV10": 6.45, "PBEsol": 5.86, "HSE06": 7.68, "DD-PBE0": 10.86}}, "definitions": "An energy of solution is that of moving one atom from its own crystal (fcc Ag, relaxed in each semilocal method on a dense mesh), or from the vacuum, to the lowest site found in a cell. Any electrons go to or from the middle of that method's gap. A real contact sets another Fermi level, and each eV higher adds the charge × 1 eV, so a negative energy needn't mean that the metal dissolves. A charge is the whole cell's, and needn't be the guest's oxidation state. Its images are corrected by Kumagai and Oba's scheme. Charges from −1 to +2 were tried. A learned potential relaxed over 100 starts in a cell, in its voids and its bonds, and at each charge r²SCAN relaxed the lowest few and some others. In cell 1 r²SCAN also started from low sites found there for Au. The guest replaces no atom, so a slow reaction with the film could end lower. A charge has values only if r²SCAN leaves no loose electron, hole or spin in the film in at least half of the cells, though the film's own bonds may take up or give a pair of electrons. A level under 0 or over the gap lies in a band. Two of the film's atoms count as bonded up to 0.33 Å over their covalent radii's sum, unless both are Si, Ge, B or P and they share two or more N, O or C neighbours. A bond is listed as broken or made only if their distance also changes by over 0.5 Å, and a metal's contacts with metals, Si or Ge aren't listed.", "stablest_charge_at_mid-gap": {"r²SCAN": "+1", "r²SCAN+rVV10": "+1", "PBEsol": "+1", "HSE06": "+1", "DD-PBE0": "+1"}, "its_mean_energy_of_solution_eV": {"from_its_crystal": {"r²SCAN": 1.72, "r²SCAN+rVV10": 1.67, "PBEsol": 2.11}, "from_the_free_atom": {"r²SCAN": -1.15, "r²SCAN+rVV10": -1.5, "PBEsol": -0.98, "HSE06": -1.05, "DD-PBE0": -1.61}}, "references'_moments_μB": {"the_free_atom": 1.0}, "mean_charge_levels_over_the_valence_edge_eV": {"r²SCAN": {"+1/0": 4.19, "0/−1": 4.99}, "r²SCAN+rVV10": {"+1/0": 4.18, "0/−1": 4.92}, "PBEsol": {"+1/0": 3.78, "0/−1": 4.26}, "HSE06": {"+1/0": 5.01, "0/−1": 6.14}, "DD-PBE0": {"+1/0": 7.2, "0/−1": 8.38}}, "methods_agree_on": {"the_stablest_charge": true, "the_sign_from_its_crystal": true, "the_sign_from_the_free_atom": true}, "by_charge": {"−1": {"mean_from_its_crystal_eV": {"r²SCAN": 4.33, "r²SCAN+rVV10": 4.32, "PBEsol": 4.29}, "mean_from_the_free_atom_eV": {"r²SCAN": 1.46, "r²SCAN+rVV10": 1.15, "PBEsol": 1.2, "HSE06": 2.42, "DD-PBE0": 3.1}, "r²SCAN_lowest_sites": {"cell 1": {"from_its_crystal_eV": 3.94, "charge_correction_in_that_eV": 0.41, "film's_bonds_changed": {"broken": {"Si–F": 1}, "made": {"Si–F": 1}}, "neighbours_Å": "F 2.19, Si 2.31", "guest's_Bader_charge_e": 0.03, "cell's_moment_μB": 0, "highest_filled_level": {"over_the_film's_valence_edge_eV": 3.66, "share_on_the_guest": 0.49}, "atoms_within_3.6_Å_of_the_guest_xyz": "F -2.06 0.41 0.59; Si 1.97 0.37 -1.15; O -2.47 0.32 -1.74; F -0.15 -2.40 2.00; O -1.70 2.65 -0.15; Si -2.80 1.53 -0.65; O 1.70 0.93 -2.69; O 2.90 1.59 -0.52; O 0.84 3.26 -0.23; O 2.99 -0.94 -1.29; O 1.64 -2.96 -0.18; Si -0.54 3.42 0.60; O -0.71 -3.23 -1.40"}, "cell 2": {"from_its_crystal_eV": 4.85, "charge_correction_in_that_eV": 0.45, "film's_bonds_changed": "none", "neighbours_Å": "none (the nearest is O at 3.12)", "guest's_Bader_charge_e": -0.49, "cell's_moment_μB": 0, "highest_filled_level": {"over_the_film's_valence_edge_eV": 5.89, "share_on_the_guest": 0.57}, "atoms_within_3.6_Å_of_the_guest_xyz": "O -0.14 -3.11 -0.27; Si 2.94 -1.16 1.02; O 2.43 -2.30 0.00; Si 1.31 -2.92 -0.96; O -0.23 3.34 -0.06; O -0.06 2.26 -2.48; O 2.10 -1.10 2.38; O 2.32 2.47 0.38; O 2.44 1.28 -2.01; O -2.97 -0.03 -1.68; O -0.34 -0.93 3.27; O 3.44 0.15 0.25; O 1.18 -2.24 -2.41; Si 3.17 1.50 -0.59"}, "cell 3": {"from_its_crystal_eV": 4.2, "charge_correction_in_that_eV": 0.35, "film's_bonds_changed": {"broken": {"Si–F": 1}, "made": {"Si–F": 1}}, "neighbours_Å": "Si 2.34, O 2.56, O 2.70", "guest's_Bader_charge_e": 0.14, "cell's_moment_μB": 0, "highest_filled_level": {"over_the_film's_valence_edge_eV": 3.77, "share_on_the_guest": 0.48}, "atoms_within_3.6_Å_of_the_guest_xyz": "Si -2.12 0.85 -0.48; O 0.67 -2.45 -0.31; O 2.59 -0.77 0.08; F -1.61 -2.01 -0.83; O 1.85 0.77 2.03; Si 2.25 -2.29 -0.45; F -0.84 -0.71 3.08; O 0.55 2.41 -2.30; O -2.26 2.52 -0.41; O -2.73 0.53 -1.99; Si 3.16 0.15 1.30; O -3.40 0.30 0.44; Si -0.69 -3.43 -0.62; O 0.21 2.86 2.13"}}}, "0": {"mean_from_its_crystal_eV": {"r²SCAN": 2.63, "r²SCAN+rVV10": 2.63, "PBEsol": 2.96}, "mean_from_the_free_atom_eV": {"r²SCAN": -0.25, "r²SCAN+rVV10": -0.54, "PBEsol": -0.13, "HSE06": 0.11, "DD-PBE0": 0.16}, "r²SCAN_lowest_sites": {"cell 1": {"from_its_crystal_eV": 2.6, "film's_bonds_changed": "none", "neighbours_Å": "none (the nearest is F at 3.07)", "guest's_Bader_charge_e": 0.12, "cell's_moment_μB": 1.0, "guest's_Hirshfeld_moment_μB": 0.7, "highest_filled_level": {"over_the_film's_valence_edge_eV": 4.17, "share_on_the_guest": 0.69}, "lowest_empty_level": {"over_the_film's_valence_edge_eV": 5.21, "share_on_the_guest": 0.62}, "atoms_within_3.6_Å_of_the_guest_xyz": "F -0.69 2.67 -1.36; O -1.21 -2.86 -0.97; O -1.66 -2.05 2.00; O -3.02 0.14 1.40; O 2.57 1.29 -1.76; F -0.24 0.34 -3.49; O 3.43 -0.84 -0.49"}, "cell 2": {"from_its_crystal_eV": 2.64, "film's_bonds_changed": "none", "neighbours_Å": "none (the nearest is F at 3.03)", "guest's_Bader_charge_e": 0.12, "cell's_moment_μB": 1.0, "guest's_Hirshfeld_moment_μB": 0.7, "highest_filled_level": {"over_the_film's_valence_edge_eV": 4.27, "share_on_the_guest": 0.69}, "lowest_empty_level": {"over_the_film's_valence_edge_eV": 5.3, "share_on_the_guest": 0.62}, "atoms_within_3.6_Å_of_the_guest_xyz": "F 1.66 -2.19 1.27; O -0.77 -2.31 -2.12; O -0.09 3.20 0.47; O -1.91 1.90 1.91; O -2.08 -0.14 -2.76; O -1.73 -3.04 0.24; F -0.29 -1.64 3.12"}, "cell 3": {"from_its_crystal_eV": 2.64, "film's_bonds_changed": "none", "neighbours_Å": "none (the nearest is O at 3.18)", "guest's_Bader_charge_e": 0.11, "cell's_moment_μB": 1.0, "guest's_Hirshfeld_moment_μB": 0.7, "highest_filled_level": {"over_the_film's_valence_edge_eV": 3.98, "share_on_the_guest": 0.7}, "lowest_empty_level": {"over_the_film's_valence_edge_eV": 5.01, "share_on_the_guest": 0.64}, "atoms_within_3.6_Å_of_the_guest_xyz": "O -2.12 -2.06 -1.18; O 2.82 0.54 1.42; O 2.00 2.00 -1.87; O 2.98 -1.64 0.09; O -1.49 3.06 0.57; O 1.09 2.16 2.51; O -1.31 -3.11 1.12; F 0.05 -3.41 -1.04"}}}, "+1": {"mean_from_its_crystal_eV": {"r²SCAN": 1.72, "r²SCAN+rVV10": 1.67, "PBEsol": 2.11}, "mean_from_the_free_atom_eV": {"r²SCAN": -1.15, "r²SCAN+rVV10": -1.5, "PBEsol": -0.98, "HSE06": -1.05, "DD-PBE0": -1.61}, "r²SCAN_lowest_sites": {"cell 1": {"from_its_crystal_eV": 1.69, "charge_correction_in_that_eV": 0.41, "film's_bonds_changed": "none", "neighbours_Å": "O 2.39, O 2.45, F 2.56, F 2.59", "guest's_Bader_charge_e": 0.81, "cell's_moment_μB": 0, "highest_filled_level": {"over_the_film's_valence_edge_eV": -0.63, "share_on_the_guest": 0.69}, "lowest_empty_level": {"over_the_film's_valence_edge_eV": 4.32, "share_on_the_guest": 0.49}, "atoms_within_3.6_Å_of_the_guest_xyz": "O -2.25 0.78 0.17; O 0.26 -2.42 0.25; F 0.34 -0.13 2.54; F 1.06 1.32 -1.96; O 2.29 -1.41 -0.99; O -2.39 -1.20 -1.52; Si -2.83 0.35 -1.29; Si 1.89 -2.54 0.10; O -1.83 -2.11 1.74; O -2.10 1.29 -2.36; Si -0.91 -3.25 1.07; O -1.54 2.67 1.80"}, "cell 2": {"from_its_crystal_eV": 1.7, "charge_correction_in_that_eV": 0.41, "film's_bonds_changed": "none", "neighbours_Å": "O 2.34, O 2.39, F 2.60, O 2.63", "guest's_Bader_charge_e": 0.79, "cell's_moment_μB": 0, "highest_filled_level": {"over_the_film's_valence_edge_eV": -0.5, "share_on_the_guest": 0.71}, "lowest_empty_level": {"over_the_film's_valence_edge_eV": 4.39, "share_on_the_guest": 0.5}, "atoms_within_3.6_Å_of_the_guest_xyz": "O 1.85 0.13 1.43; O -2.37 -0.26 -0.09; F 1.52 -1.90 -0.91; O -1.14 -1.98 1.29; O -1.64 1.06 -2.13; O 2.84 0.90 -0.86; F -0.01 -0.08 3.13; Si -2.65 -1.52 0.90; Si 3.24 0.34 0.60; Si -2.98 0.59 -1.34; Si 1.55 0.13 3.06; O 1.92 -0.34 -2.93; Si 1.62 -1.87 -2.51"}, "cell 3": {"from_its_crystal_eV": 1.78, "charge_correction_in_that_eV": 0.42, "film's_bonds_changed": "none", "neighbours_Å": "O 2.38, O 2.40, O 2.45, O 2.69", "guest's_Bader_charge_e": 0.77, "cell's_moment_μB": 0, "highest_filled_level": {"over_the_film's_valence_edge_eV": -0.68, "share_on_the_guest": 0.66}, "lowest_empty_level": {"over_the_film's_valence_edge_eV": 4.3, "share_on_the_guest": 0.46}, "atoms_within_3.6_Å_of_the_guest_xyz": "O 1.50 -0.21 -1.84; O -0.74 2.28 0.10; O -0.62 -2.05 1.19; O 0.07 -0.11 2.69; F 2.99 0.65 0.01; Si -0.85 -1.45 2.69; O -2.68 1.03 1.47; Si -1.97 2.44 1.19; Si 0.28 -3.31 0.64; Si 3.06 0.19 -1.50; O 0.08 -3.29 -0.95; O -0.65 -0.89 -3.32; Si 0.92 -0.48 -3.35; Si 0.33 3.54 -0.15"}}}}, "charges_with_no_value": {"+2": "In r²SCAN a hole lies in the film, or in a new bond between its anions, in most or all of the cells."}, "run_times": ["the guest's starting places, by geometry alone, 3 runs: 10 s each on 4 vCPUs (AMD EPYC 9755).", "relaxations with a learned potential, and not DFT, 24 runs (113 atoms): 5 to 41 s each on one shared H100.", "relaxations at each charge, in r²SCAN at the searches' cutoff, in our DFT code, 3 runs (113 atoms): 62 to 89 s each on one H100.", "relaxations at each charge, in r²SCAN at the searches' cutoff, in our DFT code, 3 runs (113 atoms): 80 to 157 s each on 4 vCPUs (AMD EPYC 9755, AMD EPYC 9845).", "relaxations of the film with the guest taken out, in r²SCAN at the searches' cutoff, in our DFT code, 4 runs (112 atoms): 128 to 292 s each on 4 vCPUs (AMD EPYC 9755).", "single points in r²SCAN, with the search for lower states, in our DFT code, 2 runs (112 atoms): 47 to 71 s each on 8 vCPUs (AMD EPYC 9755).", "single points in r²SCAN, then r²SCAN+rVV10, then PBEsol, with the search for lower states, in our DFT code, 12 runs (112 to 113 atoms): 63 to 287 s each on 8 vCPUs (AMD EPYC, AMD EPYC 9755, Intel Xeon 6975P-C, Intel Xeon Platinum 8488C).", "single points in HSE06, then DD-PBE0, with the search for lower states, in our DFT code, 3 runs (112 atoms): 13 to 17 s each on one H200.", "single points in HSE06, then DD-PBE0, with the search for lower states, in our DFT code (113 atoms): 311 s on 16 vCPUs (AMD EPYC 9755).", "single points in HSE06, then DD-PBE0, with the search for lower states, in our DFT code, 8 runs (113 atoms): 16 to 35 s each on one H100.", "the free atom in r²SCAN, in our DFT code (1 atoms): 19 s on 8 vCPUs (AMD EPYC).", "the free atom in r²SCAN+rVV10, in our DFT code (1 atoms): 20 s on 8 vCPUs (AMD EPYC).", "the free atom in PBEsol, in our DFT code (1 atoms): 10 s on 8 vCPUs (AMD EPYC).", "the free atom in HSE06, in our DFT code (1 atoms): 25 s on 8 vCPUs (AMD EPYC).", "the free atom in DD-PBE0, in our DFT code (1 atoms): 59 s on 8 vCPUs (AMD EPYC).", "the guest's own crystal, relaxed in r²SCAN, in our DFT code (1 atoms): 9 s on 8 vCPUs (AMD EPYC).", "the guest's own crystal, relaxed in r²SCAN+rVV10, in our DFT code (1 atoms): 10 s on 8 vCPUs (AMD EPYC).", "the guest's own crystal, relaxed in PBEsol, in our DFT code (1 atoms): 7 s on 8 vCPUs (AMD EPYC)."]}